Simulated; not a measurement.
{"material": "amorphous Si₀.₇Al₀.₃O₁.₅₉N₀.₁₈ on monolayer MoS₂", "family": "amorphous insulators on monolayer channels", "design": {"channel": "MoS2", "host": "Si", "guest": "Al", "share": 0.3, "nitrogen": 0.1}, "what": "one periodic stack of amorphous Si₀.₇Al₀.₃O₁.₅₉N₀.₁₈ and monolayer MoS₂, with two interfaces", "formula": "Al14Mo12H8N8O79S24Si33", "method": "A stack is periodic, with one perfect trigonal prismatic sheet of 12 formula units between the two faces of a film of the insulator. The film was melted and quenched alone by the learned potential PET-MAD, with every mass set to 25 u, and four hydrogens on each face, which extra anions balance (two H₂O in an oxide). Restraints kept it within 21 Å, the anions apart, and each hydrogen on an anion near its face. That potential, with D3's dispersion, laid the sheet on the film and set the stack's height. Then r²SCAN+rVV10 relaxed its atoms for up to about eight steps at Γ, and r²SCAN at one other k-point lined up the sheet and the film's middle by the potentials at their atoms. The insulator's edges are medians over 6 cells of the glass alone, which PET-MAD quenched and r²SCAN relaxed. They are from PBE0 with 1/ε∞ of exact exchange, in one snapshot of PET-MAD's zero-point and 300 K vibrations. The sheet is cut from the 2H crystal, as r²SCAN+rVV10 relaxes that. Its edges are the free sheet's in HSE06, each moved as spin–orbit coupling moves r²SCAN's. The code is our DFT code, but for the crystal, the spin–orbit shifts and the glass's ε∞, which are VASP's.", "check_against_measurements": {"summary": "This method failed its check, against 20 barriers for holes by photoemission on MoS₂ and WS₂ of one or more layers. A change of insulator was 1.31 eV off (root mean square), where 0.5 was allowed and predicting no change gives 1.28. The values were 1.0 eV off, and the worst, one each of TiO₂ and ZnO, 2.5 eV. Three changes of channel on silica were 0.95 eV off, against 0.57. Six conduction edges by internal photoemission were from 0.4 eV too low to 1.4 eV too high. These figures are from before hydrogen was tethered to the anions in the melt. The channel's gap, which the barrier for electrons subtracts, is unchecked, as are the density, the permittivity and the bonds.", "properties": {}}, "caveats": ["The barriers rest on the dipoles of the film's faces, which the potential and the assumed amount of hydrogen set, and the standard errors leave that out. The potential feels no long-range field, and nothing keeps a film unpolarised. So a stack's barriers are for the film's middle, between faces whose own can differ by 2 eV. An insulator that is grown on a sheet may meet it quite differently, and its screening of the sheet's gap isn't included.", "A stack has a gap if r²SCAN gives it over 0.3 eV at its one k-point. The others are averaged in, and the mean is unsound if they are the majority.", "By our own rule, a cell is partly crystallised if its cations' strongest Bragg peak is over half a perfect crystal's. Glassy ones have 0.15 to 0.4 of it, and some lie between.", "The hybrid's gaps of these glasses can miss those of real films by about 2 eV either way. Silica's is 9.9 eV against a measured 8.9 (Afanas'ev and Stesmans, 2000).", "The quick quench leaves defects in some films, such as molecules of water, or silicon with under four anions."], "against_photoemission": "This very pair wasn't compared. In the check's SiO₂ on monolayer MoS₂, the insulator's conduction edge over the channel's valence edge is 1.41 eV above one group's measured value. In the check's SiO₂ on multilayer MoS₂, the insulator's conduction edge over the channel's valence edge is 0.97 eV above one group's measured value. Nitrogen moves the valence edge, and this design may miss by another amount.", "this_stack": {"electron_barrier_ev": 2.312, "hole_barrier_ev": 3.677, "r2scan_gap_at_one_k_point_ev": 2.116}, "mean_of_all_stacks": {"electron_barrier_ev": 2.873, "hole_barrier_ev": 3.122, "percent_with_a_gap": 93.75}, "partly_crystallised": false, "strongest_bragg_peak_of_the_cations": 0.229, "closest_pair_across_without_hydrogen": {"atoms": "S–O", "angstrom": 2.8}, "hydrogens_on_no_anion": 0, "oxygens_with_two_or_more_hydrogens": 1, "silicons_with_under_four_anions": 2, "quench_ps": 13.8, "structure_from_learned_potential": {"lattice_angstrom": [[11.0, 0.0, 0.0], [-5.5, 9.526, 0.0], [0.0, 0.0, 26.087]], "sites_fractional": [["Mo", 0.153, 0.6559, 0.0566], ["S", 0.8198, 0.3225, 0.9968], ["S", 0.8211, 0.3244, 0.1162], ["Mo", 0.3214, 0.9908, 0.058], ["S", 0.9868, 0.657, 0.9968], ["S", 0.9845, 0.6534, 0.1153], ["Mo", 0.1542, 0.1583, 0.0573], ["S", 0.821, 0.824, 0.9975], ["S", 0.8209, 0.8238, 0.1168], ["Mo", 0.3201, 0.4899, 0.0572], ["S", 0.9876, 0.1563, 0.9974], ["S", 0.9875, 0.1584, 0.1166], ["Mo", 0.4878, 0.8235, 0.0574], ["S", 0.154, 0.4898, 0.9969], ["S", 0.1516, 0.4895, 0.1161], ["Mo", 0.4871, 0.3239, 0.0578], ["S", 0.1551, 0.9911, 0.9981], ["S", 0.154, 0.9919, 0.1168], ["Mo", 0.6542, 0.6566, 0.057], ["S", 0.321, 0.3237, 0.9978], ["S", 0.3202, 0.3244, 0.1172], ["Mo", 0.8215, 0.9908, 0.0573], ["S", 0.4869, 0.657, 0.9976], ["S", 0.4884, 0.6574, 0.1166], ["Mo", 0.6541, 0.1574, 0.0573], ["S", 0.3216, 0.825, 0.9977], ["S", 0.3202, 0.8221, 0.1168], ["Mo", 0.8191, 0.4884, 0.056], ["S", 0.4855, 0.1579, 0.9987], ["S", 0.4882, 0.1579, 0.1174], ["Mo", 0.9869, 0.8229, 0.0572], ["S", 0.652, 0.4892, 0.9972], ["S", 0.6552, 0.4905, 0.1167], ["Mo", 0.9863, 0.3229, 0.0564], ["S", 0.6547, 0.9893, 0.9982], ["S", 0.6548, 0.991, 0.1169], ["O", 0.4521, 0.4261, 0.6967], ["Al", 0.3165, 0.2086, 0.3898], ["O", 0.0216, 0.801, 0.5255], ["O", 0.5069, 0.7857, 0.3727], ["O", 0.7066, 0.765, 0.4158], ["Si", 0.7688, 0.4134, 0.5374], ["Si", 0.6016, 0.4687, 0.7238], ["O", 0.534, 0.5971, 0.6122], ["O", 0.1161, 0.7981, 0.2041], ["O", 0.0641, 0.7197, 0.4339], ["O", 0.5672, 0.4563, 0.2544], ["Si", 0.436, 0.6772, 0.8511], ["O", 0.882, 0.5655, 0.2401], ["O", 0.9816, 0.258, 0.4785], ["N", 0.0648, 0.4355, 0.7623], ["Si", 0.2523, 0.3451, 0.5557], ["N", 0.8901, 0.7606, 0.6213], ["O", 0.1318, 0.0049, 0.5927], ["Si", 0.2976, 0.1182, 0.5948], ["O", 0.6147, 0.1237, 0.4263], ["N", 0.4007, 0.8172, 0.6344], ["O", 0.2574, 0.4979, 0.6871], ["O", 0.6457, 0.2473, 0.2535], ["Si", 0.2228, 0.714, 0.6317], ["O", 0.262, 0.5063, 0.3149], ["O", 0.7207, 0.5948, 0.6895], ["O", 0.8318, 0.0934, 0.5531], ["O", 0.0866, 0.8092, 0.2966], ["Si", 0.0423, 0.6845, 0.2506], ["O", 0.5688, 0.5986, 0.3382], ["O", 0.5088, 0.6789, 0.6937], ["Al", 0.1312, 0.4034, 0.6328], ["Si", 0.5869, 0.9928, 0.8529], ["Al", 0.5059, 0.7506, 0.594], ["Si", 0.9349, 0.252, 0.5377], ["O", 0.7116, 0.3941, 0.4178], ["O", 0.7266, 0.9787, 0.8448], ["Al", 0.1427, 0.3996, 0.8215], ["O", 0.2772, 0.5579, 0.8462], ["O", 0.3026, 0.2316, 0.5501], ["O", 0.7742, 0.0383, 0.3765], ["O", 0.9885, 0.7586, 0.7435], ["O", 0.9468, 0.1553, 0.7474], ["Si", 0.5996, 0.2254, 0.8474], ["Si", 0.8016, 0.4182, 0.3661], ["O", 0.6816, 0.855, 0.5933], ["Si", 0.4159, 0.5243, 0.6618], ["O", 0.1326, 0.6383, 0.6833], ["O", 0.3842, 0.0305, 0.244], ["O", 0.8687, 0.5425, 0.5008], ["Al", 0.7115, 0.6089, 0.614], ["O", 0.296, 0.4077, 0.6151], ["O", 0.9639, 0.0236, 0.4388], ["Al", 0.6424, 0.6512, 0.823], ["O", 0.1316, 0.0422, 0.267], ["O", 0.818, 0.7513, 0.818], ["Al", 0.1658, 0.1439, 0.7657], ["O", 0.5932, 0.9297, 0.732], ["Al", 0.8366, 0.9229, 0.3913], ["O", 0.8617, 0.8831, 0.7265], ["N", 0.2667, 0.4605, 0.5101], ["O", 0.059, 0.9948, 0.802], ["Al", 0.7148, 0.4335, 0.2549], ["O", 0.764, 0.2173, 0.7294], ["N", 0.5607, 0.0871, 0.8026], ["O", 0.8688, 0.0506, 0.6517], ["O", 0.3479, 0.1972, 0.6477], ["Si", 0.9423, 0.8478, 0.78], ["N", 0.6004, 0.1172, 0.8942], ["Si", 0.4782, 0.9959, 0.6323], ["N", 0.2094, 0.2887, 0.4225], ["O", 0.5694, 0.493, 0.7843], ["Si", 0.5912, 0.252, 0.4468], ["Si", 0.0483, 0.1853, 0.4428], ["Si", 0.9358, 0.2934, 0.7276], ["O", 0.71, 0.4678, 0.5838], ["O", 0.1464, 0.7869, 0.6067], ["O", 0.4421, 0.5523, 0.4267], ["Si", 0.5238, 0.105, 0.276], ["Al", 0.4097, 0.3231, 0.8066], ["Si", 0.2776, 0.464, 0.4409], ["O", 0.9803, 0.3309, 0.6682], ["O", 0.7729, 0.2633, 0.3482], ["O", 0.4011, 0.0489, 0.5916], ["Al", 0.8915, 0.7507, 0.6898], ["O", 0.1911, 0.5373, 0.4232], ["Si", 0.6767, 0.1052, 0.3718], ["O", 0.1972, 0.0447, 0.3643], ["Si", 0.7579, 0.0166, 0.6057], ["O", 0.0787, 0.2904, 0.5736], ["O", 0.8758, 0.3527, 0.5546], ["Si", 0.0801, 0.9559, 0.3213], ["O", 0.3181, 0.5515, 0.2146], ["O", 0.4135, 0.7256, 0.5378], ["Si", 0.1864, 0.5698, 0.7266], ["O", 0.434, 0.2158, 0.4369], ["O", 0.485, 0.2749, 0.8532], ["O", 0.4275, 0.316, 0.3406], ["O", 0.603, 0.3267, 0.7207], ["O", 0.1284, 0.6003, 0.2572], ["O", 0.3231, 0.7058, 0.7515], ["O", 0.9246, 0.9045, 0.3398], ["O", 0.9646, 0.5239, 0.3616], ["Si", 0.4193, 0.8331, 0.3365], ["Si", 0.9433, 0.0466, 0.7033], ["Si", 0.0228, 0.6779, 0.4912], ["O", 0.0065, 0.2956, 0.2846], ["O", 0.6439, 0.0645, 0.6206], ["Si", 0.557, 0.6757, 0.3897], ["Si", 0.6101, 0.0851, 0.7416], ["Al", 0.2032, 0.9513, 0.2395], ["O", 0.5317, 0.7152, 0.7933], ["O", 0.4878, 0.0676, 0.6935], ["O", 0.1072, 0.0984, 0.7016], ["O", 0.9938, 0.2963, 0.8579], ["Si", 0.551, 0.4551, 0.3164], ["O", 0.2378, 0.3073, 0.804], ["O", 0.3438, 0.185, 0.7596], ["Al", 0.4319, 0.1987, 0.7022], ["Si", 0.4887, 0.7635, 0.7394], ["O", 0.6377, 0.2867, 0.5073], ["Al", 0.1273, 0.6399, 0.3921], ["O", 0.1405, 0.6393, 0.5132], ["O", 0.2687, 0.7792, 0.3605], ["O", 0.7509, 0.3667, 0.8383], ["O", 0.1948, 0.5704, 0.5969], ["N", 0.5354, 0.0188, 0.3272], ["O", 0.4002, 0.7658, 0.2791], ["Si", 0.2775, 0.6058, 0.2664], ["O", 0.7111, 0.4587, 0.3247], ["Si", 0.0375, 0.8356, 0.5858], ["Si", 0.2549, 0.6035, 0.5326], ["O", 0.461, 0.8316, 0.8648], ["O", 0.5366, 0.624, 0.8761], ["H", 0.9997, 0.3741, 0.2715], ["H", 0.3857, 0.5211, 0.2199], ["H", 0.9301, 0.253, 0.3089], ["H", 0.1766, 0.4139, 0.3125], ["H", 0.8323, 0.3563, 0.8442], ["H", 0.6339, 0.138, 0.9306], ["H", 0.8153, 0.0661, 0.844], ["H", 0.9998, 0.2761, 0.8934]]}, "structure_after_r2scan": {"lattice_angstrom": [[11.0, 0.0, 0.0], [-5.5, 9.526, 0.0], [0.0, 0.0, 26.087]], "sites_fractional": [["Mo", 0.1427, 0.6578, 0.0563], ["S", 0.8097, 0.3238, 0.9964], ["S", 0.8097, 0.3253, 0.1161], ["Mo", 0.3099, 0.9909, 0.0573], ["S", 0.9766, 0.6587, 0.9961], ["S", 0.974, 0.6551, 0.1152], ["Mo", 0.1438, 0.1589, 0.0568], ["S", 0.8103, 0.8249, 0.9968], ["S", 0.8101, 0.824, 0.1169], ["Mo", 0.3096, 0.4915, 0.057], ["S", 0.9768, 0.1576, 0.9968], ["S", 0.9771, 0.1589, 0.1167], ["Mo", 0.4762, 0.8241, 0.057], ["S", 0.1435, 0.4912, 0.9965], ["S", 0.1419, 0.4913, 0.1164], ["Mo", 0.4762, 0.3252, 0.057], ["S", 0.1439, 0.9917, 0.9972], ["S", 0.1434, 0.9923, 0.1168], ["Mo", 0.6436, 0.6583, 0.0565], ["S", 0.3098, 0.3253, 0.9969], ["S", 0.31, 0.3254, 0.1171], ["Mo", 0.8106, 0.9911, 0.0571], ["S", 0.4758, 0.6581, 0.9971], ["S", 0.4775, 0.658, 0.1165], ["Mo", 0.6428, 0.1575, 0.0568], ["S", 0.3104, 0.8253, 0.9969], ["S", 0.3095, 0.8231, 0.1167], ["Mo", 0.8091, 0.4908, 0.0555], ["S", 0.4746, 0.1581, 0.9977], ["S", 0.4771, 0.1587, 0.1169], ["Mo", 0.9765, 0.8244, 0.0568], ["S", 0.6416, 0.4911, 0.9963], ["S", 0.6444, 0.4917, 0.1164], ["Mo", 0.9765, 0.3246, 0.0564], ["S", 0.6435, 0.9891, 0.9977], ["S", 0.6433, 0.9913, 0.117], ["O", 0.4554, 0.4258, 0.6958], ["Al", 0.3189, 0.2072, 0.3903], ["O", 0.0241, 0.8017, 0.5248], ["O", 0.5097, 0.7835, 0.3733], ["O", 0.711, 0.7624, 0.4156], ["Si", 0.7717, 0.4146, 0.5369], ["Si", 0.6049, 0.4703, 0.7236], ["O", 0.5365, 0.5996, 0.6119], ["O", 0.1164, 0.7976, 0.204], ["O", 0.0682, 0.7206, 0.4334], ["O", 0.5689, 0.452, 0.2548], ["Si", 0.4397, 0.6804, 0.8514], ["O", 0.8825, 0.5651, 0.2403], ["O", 0.9843, 0.2586, 0.4782], ["N", 0.0686, 0.4373, 0.762], ["Si", 0.2565, 0.3463, 0.5557], ["N", 0.8925, 0.7625, 0.6207], ["O", 0.1347, 0.0054, 0.592], ["Si", 0.3003, 0.1188, 0.5943], ["O", 0.6151, 0.122, 0.4265], ["N", 0.4039, 0.8183, 0.6337], ["O", 0.2614, 0.5, 0.6867], ["O", 0.6484, 0.2445, 0.2539], ["Si", 0.2258, 0.7146, 0.6309], ["O", 0.256, 0.5084, 0.3194], ["O", 0.7238, 0.5957, 0.6892], ["O", 0.835, 0.0964, 0.553], ["O", 0.0883, 0.8089, 0.2967], ["Si", 0.0432, 0.6836, 0.2505], ["O", 0.57, 0.596, 0.3379], ["O", 0.5133, 0.6783, 0.6946], ["Al", 0.1351, 0.405, 0.6325], ["Si", 0.5912, 0.996, 0.8527], ["Al", 0.5077, 0.7523, 0.5918], ["Si", 0.9388, 0.2547, 0.5375], ["O", 0.713, 0.3922, 0.418], ["O", 0.7294, 0.979, 0.8445], ["Al", 0.1458, 0.4015, 0.8217], ["O", 0.2812, 0.5607, 0.8455], ["O", 0.3069, 0.2329, 0.55], ["O", 0.7759, 0.0365, 0.3785], ["O", 0.9924, 0.7605, 0.7426], ["O", 0.9482, 0.1561, 0.7472], ["Si", 0.6037, 0.2287, 0.8464], ["Si", 0.8042, 0.4172, 0.3666], ["O", 0.6833, 0.8571, 0.5921], ["Si", 0.4194, 0.5256, 0.6616], ["O", 0.1363, 0.6396, 0.6828], ["O", 0.3852, 0.026, 0.2451], ["O", 0.8696, 0.5434, 0.4999], ["Al", 0.7143, 0.611, 0.6131], ["O", 0.2994, 0.4077, 0.6153], ["O", 0.9668, 0.0234, 0.4396], ["Al", 0.6453, 0.6524, 0.8232], ["O", 0.1349, 0.0425, 0.2673], ["O", 0.8207, 0.7506, 0.817], ["Al", 0.1687, 0.1448, 0.7655], ["O", 0.5971, 0.9313, 0.7314], ["Al", 0.8398, 0.9223, 0.3917], ["O", 0.8643, 0.8842, 0.7262], ["N", 0.271, 0.4614, 0.5101], ["O", 0.062, 0.9956, 0.8014], ["Al", 0.7172, 0.4311, 0.2551], ["O", 0.7674, 0.2193, 0.7283], ["N", 0.5657, 0.0897, 0.802], ["O", 0.8707, 0.0509, 0.6513], ["O", 0.3491, 0.1961, 0.6477], ["Si", 0.9455, 0.8486, 0.7795], ["N", 0.6068, 0.1223, 0.8932], ["Si", 0.4812, 0.9971, 0.632], ["N", 0.2123, 0.2891, 0.4225], ["O", 0.5707, 0.4947, 0.7838], ["Si", 0.5926, 0.2506, 0.4471], ["Si", 0.0506, 0.1855, 0.4423], ["Si", 0.9394, 0.2953, 0.7273], ["O", 0.7133, 0.4693, 0.5835], ["O", 0.1479, 0.7867, 0.6064], ["O", 0.4472, 0.5515, 0.4272], ["Si", 0.5265, 0.1016, 0.2759], ["Al", 0.4116, 0.3244, 0.8064], ["Si", 0.2824, 0.4649, 0.4409], ["O", 0.9846, 0.3319, 0.6679], ["O", 0.7762, 0.2619, 0.3489], ["O", 0.4041, 0.0496, 0.5912], ["Al", 0.8944, 0.7518, 0.6891], ["O", 0.1973, 0.5414, 0.4252], ["Si", 0.6787, 0.1032, 0.3723], ["O", 0.2001, 0.0435, 0.3648], ["Si", 0.7604, 0.0182, 0.6052], ["O", 0.0825, 0.2921, 0.5733], ["O", 0.8805, 0.356, 0.5545], ["Si", 0.0832, 0.9561, 0.3216], ["O", 0.3075, 0.5346, 0.2183], ["O", 0.4139, 0.7279, 0.5362], ["Si", 0.1902, 0.5717, 0.7262], ["O", 0.4353, 0.2155, 0.4381], ["O", 0.488, 0.2765, 0.8525], ["O", 0.4317, 0.3136, 0.3415], ["O", 0.6057, 0.3277, 0.7211], ["O", 0.1296, 0.6009, 0.2575], ["O", 0.327, 0.7078, 0.7509], ["O", 0.9277, 0.9046, 0.3401], ["O", 0.9678, 0.5214, 0.3628], ["Si", 0.4227, 0.8304, 0.3365], ["Si", 0.9452, 0.0479, 0.7031], ["Si", 0.0243, 0.6781, 0.4905], ["O", 0.0155, 0.2696, 0.3004], ["O", 0.6472, 0.0666, 0.6207], ["Si", 0.561, 0.6741, 0.3896], ["Si", 0.6137, 0.0869, 0.7409], ["Al", 0.204, 0.949, 0.2401], ["O", 0.536, 0.7187, 0.7936], ["O", 0.491, 0.0693, 0.6931], ["O", 0.1091, 0.0997, 0.7016], ["O", 0.9973, 0.2978, 0.858], ["Si", 0.5536, 0.4525, 0.3167], ["O", 0.2402, 0.3087, 0.8034], ["O", 0.3465, 0.186, 0.7595], ["Al", 0.4348, 0.2006, 0.702], ["Si", 0.4927, 0.7652, 0.7393], ["O", 0.6412, 0.2858, 0.5075], ["Al", 0.1318, 0.6399, 0.3919], ["O", 0.1384, 0.6369, 0.514], ["O", 0.2725, 0.7797, 0.3604], ["O", 0.7531, 0.3718, 0.8359], ["O", 0.1987, 0.5712, 0.5965], ["N", 0.5397, 0.0161, 0.3271], ["O", 0.4027, 0.7607, 0.2794], ["Si", 0.2747, 0.6014, 0.2685], ["O", 0.7142, 0.4569, 0.325], ["Si", 0.0396, 0.836, 0.585], ["Si", 0.256, 0.6035, 0.5313], ["O", 0.4649, 0.835, 0.8648], ["O", 0.5399, 0.6266, 0.8762], ["H", 0.0139, 0.2977, 0.2654], ["H", 0.3782, 0.5081, 0.2229], ["H", 0.9369, 0.2718, 0.3164], ["H", 0.1703, 0.415, 0.3177], ["H", 0.8365, 0.3653, 0.8424], ["H", 0.635, 0.1415, 0.9302], ["H", 0.8192, 0.0654, 0.8444], ["H", 0.0021, 0.279, 0.8937]]}, "definitions": "The barrier for holes is the channel's valence edge less the insulator's, and that for electrons is the insulator's conduction edge less the channel's. By our own rule, the glass's valence edge passes over one filled level for every 20 anions, which in oxides usually puts it 0.2 to 0.7 eV under the highest, and with nitrogen can put it further. Its conduction edge passes over up to as many empty levels that are spread over fewer than ten atoms.", "run_times": ["r²SCAN and HSE06 on the channel in our DFT code, 2 runs (3 to 12 atoms): 8 to 30 s each on 16 vCPUs (AMD EPYC, Intel Xeon).", "melt, quench and vibrations of the glass with PET-MAD, 6 runs (119 atoms): 1,341 to 2,160 s each on 4 vCPUs (AMD EPYC, Intel Xeon).", "r²SCAN relaxation of the glass in our DFT code, 6 runs (119 atoms): 107 to 405 s each on 16 vCPUs (AMD EPYC, Intel Xeon).", "levels of the glass in our DFT code, once with HSE06 and twice with dielectric-dependent PBE0, 6 runs (119 atoms): 224 to 442 s each on 16 vCPUs (AMD EPYC, Intel Xeon).", "melt and quench of the film with PET-MAD, 16 runs (142 atoms): 2,195 to 3,516 s each on 4 vCPUs (AMD EPYC).", "relaxation of the sheet on the film with PET-MAD and D3, 16 runs (178 atoms): 545 to 875 s each on 4 vCPUs (AMD EPYC).", "r²SCAN+rVV10 relaxation of the stack in our DFT code, 16 runs (178 atoms): 58 to 179 s each on 16 vCPUs (AMD EPYC, Intel Xeon)."]}